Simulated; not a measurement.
{"material": "SrHfO₃/KTaO₃ on KTaO₃(001)", "family": "junctions of perovskite oxides", "design": {"substrate": "KTaO3", "face": "001", "first": "SrHfO3", "second": "KTaO3"}, "junction": "SrHfO₃/KTaO₃ on KTaO₃(001)", "structure": "perovskite", "substrate": "KTaO₃", "face": "(001)", "method": {"program": "dft", "version": "0.2.0 for most permittivities and relaxations of superlattices", "settings": "PAW at 520 eV. Each layer is relaxed in r²SCAN as a strained bulk crystal. Its band edges are those of a dielectric-dependent hybrid, which is PBE0 with its share of exact exchange set once to the inverse of the layer's electronic permittivity in r²SCAN. r²SCAN adds the shifts from a finer k-mesh and from spin–orbit coupling. The potentials at the atoms of an r²SCAN superlattice line up the two layers, whose middles are held while the interfaces relax, and the barriers are the mean of its two interfaces'."}, "check_against_measurements": {"summary": "The barrier for holes was compared with five measured junctions (Schafranek et al., 2011; Treske et al., 2015; Baniecki et al., 2017; Kim et al., 2019; Hoffmann et al., 2026), which are too few for a verdict. Two of the five are photoemission values that their authors think 0.3 and 0.4 eV too small, and two more junctions were left out since laboratories disagree. Its mean error was 0.58 eV in a value, more than the measured values' mean size of 0.34 eV, and 0.43 eV in a change between two junctions, which beats predicting no change (0.73 eV) only through one of the five. Two barriers calculated as 1.1 eV were measured as 0.16 and 0.30 eV, and one calculated as −0.54 eV as 0.15 eV. HSE06, which hadn't been chosen beforehand, did better on the same five, with 0.37 eV in a value and 0.16 eV in a change. The barrier for electrons did worse than predicting no change, with a mean error of 1.2 eV on six junctions, whose values were derived from valence offsets and gaps, or from tunnelling fits that their authors call underestimates (Kim et al., 2017 and 2019; Cho et al., 2021). Alloys and the gaps are unchecked.", "properties": {"barrier for holes": {"bar": "missed, with too few cases, an error in a change of 0.43 eV, against a bar of 0.35 and 0.73 for predicting no change, and an error in a value of 0.58 eV, against a bar of 0.17", "least_change_taken_as_resolved": "0.75 eV"}}, "failed": {"barrier for electrons": "an error in a change of 0.83 eV, against a bar of 0.13 and 0.27 for predicting no change"}}, "warnings": "An alloy is one small ordered cell, the interfaces are undoped, and the atoms don't vibrate. Whether a layer could be grown, or would relax its strain, separate or take another structure, is untested. Each bulk layer keeps a centre of inversion, so a ferroelectric is calculated unpolarised. The superlattice's free planes can polarise. In five junctions with a titanate, barring their moves in the plane changed the r²SCAN line-up by up to 0.05 eV. Relaxed in the DFT code's r²SCAN, eleven alloys' lattice constants lay from 0.1% below to 0.8% above the interpolated ones, so an alloy's strains can be out by that much. Two B cations in equal amounts are in rock-salt order, whose gap may be far from a random alloy's. The layers share an AO plane at one interface and a BO₂ plane at the other, and the barriers are the mean of the two. Those planes leave no charge even where the cations' valences differ, so any electron gas is left out.", "definitions": "The barrier for electrons is the second layer's conduction edge less the first's, and that for holes is the first's valence edge less the second's. Of the four methods, the last is the result, and the only one that the check against measurements speaks of. The substrate only sets the lattice in the plane. Strain is positive under tension, against a lattice that in an alloy is interpolated linearly between calculated ones.", "barriers_from_the_first_layer_into_the_second_eV": {"r²SCAN": {"electrons": -2.123, "holes": 0.064}, "HSE06": {"electrons": -2.188, "holes": 0.002}, "dielectric-dependent hybrid": {"electrons": -2.307, "holes": -0.228}, "that hybrid with spin–orbit coupling": {"electrons": -2.366, "holes": -0.172}}, "calculated_alignment": "straddling (type I)", "layers": [{"material": "SrHfO₃", "is_an_ordered_model_of_an_alloy": false, "strains_along_the_cell_vectors_in_the_plane_percent": [-2.37, -2.37], "principal_strains_in_the_plane_percent": [-2.37, -2.37], "strain_along_the_growth_percent": 2.41, "mean_bonds_A": {"Hf–O": 2.066}, "mean_B_O_B_angles_degrees": {"in the plane": 152.9, "across the plane": 178.4}, "electronic_permittivity_r2scan": 4.11, "share_of_exact_exchange": 0.244, "orbitals_of_the_edges_r2scan": {"valence": {"O 2p": 0.98, "Hf 5p": 0.008, "Hf 4f": 0.01}, "conduction": {"O 2p": 0.034, "Hf 5d": 0.964}}, "gap_eV": {"r²SCAN": 4.685, "HSE06": 5.765, "dielectric-dependent hybrid": 6.457, "that hybrid with spin–orbit coupling": 6.313}, "structure_before_relaxing_A": {"symbols": ["O", "O", "O", "O", "O", "O", "O", "O", "O", "O", "O", "O", "Hf", "Hf", "Hf", "Hf", "Sr", "Sr", "Sr", "Sr"], "cell": [[5.643, 0.0, 0.0], [0.0, 5.643, 0.0], [0.0, 0.0, 8.292497]], "positions": [[1.269675, 1.551825, -0.207316], [4.091175, 1.269675, 0.207316], [1.551825, 4.373325, -0.207316], [4.373325, 4.091175, 0.207316], [0.282145, 0.0, 2.073124], [2.539355, 2.8215, 2.073124], [1.551825, 1.269675, 4.353565], [4.373325, 1.551825, 3.938932], [1.269675, 4.091175, 4.353565], [4.091175, 4.373325, 3.938932], [-0.282145, 0.0, 6.219373], [3.103645, 2.8215, 6.219373], [0.0, 0.0, 0.0], [2.8215, 2.8215, 0.0], [0.0, 0.0, 4.146248], [2.8215, 2.8215, 4.146248], [2.8215, 0.0, 2.073124], [0.0, 2.8215, 2.073124], [2.8215, 0.0, 6.219373], [0.0, 2.8215, 6.219373]]}, "structure_after_relaxing_A": {"symbols": ["O", "O", "O", "O", "O", "O", "O", "O", "O", "O", "O", "O", "Hf", "Hf", "Hf", "Hf", "Sr", "Sr", "Sr", "Sr"], "cell": [[5.643, 0.0, 0.0], [0.0, 5.643, 0.0], [0.0, -0.003519, 8.371174]], "positions": [[1.07065, 1.747306, 8.35334], [3.89215, 1.070674, 0.017834], [1.75085, 4.568806, 8.35334], [4.57235, 3.892174, 0.017834], [0.028675, -0.00088, 2.092793], [2.792825, 2.82062, 2.092793], [1.75085, 1.068915, 4.203421], [4.57235, 1.749066, 4.167753], [1.07065, 3.890415, 4.203421], [3.89215, 4.570566, 4.167753], [5.614325, -0.00264, 6.27838], [2.850175, 2.81886, 6.27838], [-0.0, -0.0, -0.0], [2.8215, 2.8215, 0.0], [0.0, -0.00176, 4.185587], [2.8215, 2.81974, 4.185587], [2.813785, -0.00088, 2.092793], [0.007715, 2.82062, 2.092793], [2.829215, -0.00264, 6.27838], [-0.007715, 2.81886, 6.27838]]}}, {"material": "KTaO₃", "is_an_ordered_model_of_an_alloy": false, "strains_along_the_cell_vectors_in_the_plane_percent": [0.0, 0.0], "principal_strains_in_the_plane_percent": [0.0, 0.0], "strain_along_the_growth_percent": -0.0, "mean_bonds_A": {"Ta–O": 1.995}, "mean_B_O_B_angles_degrees": {"in the plane": 180.0, "across the plane": 180.0}, "electronic_permittivity_r2scan": 4.91, "share_of_exact_exchange": 0.204, "orbitals_of_the_edges_r2scan": {"valence": {"O 2p": 1.0}, "conduction": {"Ta 5d": 1.0}}, "gap_eV": {"r²SCAN": 2.626, "HSE06": 3.579, "dielectric-dependent hybrid": 3.922, "that hybrid with spin–orbit coupling": 3.775}, "structure_before_relaxing_A": {"symbols": ["O", "O", "O", "O", "O", "O", "O", "O", "O", "O", "O", "O", "Ta", "Ta", "Ta", "Ta", "K", "K", "K", "K"], "cell": [[5.643, 0.0, 0.0], [0.0, 5.643, 0.0], [0.0, 0.0, 7.98]], "positions": [[1.269675, 1.551825, -0.19951], [4.091175, 1.269675, 0.19951], [1.551825, 4.373325, -0.19951], [4.373325, 4.091175, 0.19951], [0.282136, 0.0, 1.995], [2.539364, 2.8215, 1.995], [1.269675, 1.551825, 4.18951], [4.091175, 1.269675, 3.79049], [1.551825, 4.373325, 4.18951], [4.373325, 4.091175, 3.79049], [-0.282136, 0.0, 5.985], [3.103636, 2.8215, 5.985], [0.0, 0.0, 0.0], [2.8215, 2.8215, 0.0], [0.0, 0.0, 3.99], [2.8215, 2.8215, 3.99], [2.8215, 0.0, 1.995], [0.0, 2.8215, 1.995], [2.8215, 0.0, 5.985], [0.0, 2.8215, 5.985]]}, "structure_after_relaxing_A": {"symbols": ["O", "O", "O", "O", "O", "O", "O", "O", "O", "O", "O", "O", "Ta", "Ta", "Ta", "Ta", "K", "K", "K", "K"], "cell": [[5.643, 0.0, 0.0], [0.0, 5.643, 0.0], [0.0, 0.0, 7.979833]], "positions": [[1.410542, 1.410984, 7.979311], [4.232042, 1.410516, 0.000522], [1.410958, 4.232484, 7.979311], [4.232458, 4.232016, 0.000522], [0.000791, -5.2e-05, 1.994958], [2.820709, 2.821448, 1.994958], [1.410542, 1.410984, 3.990439], [4.232042, 1.410516, 3.989395], [1.410958, 4.232484, 3.990439], [4.232458, 4.232016, 3.989395], [5.642209, 5.2e-05, 5.984875], [2.822291, 2.821552, 5.984875], [0.0, -0.0, 0.0], [2.8215, 2.8215, 0.0], [0.0, -0.0, 3.989917], [2.8215, 2.8215, 3.989917], [2.821659, -0.000217, 1.994958], [-0.000159, 2.821283, 1.994958], [2.821341, 0.000217, 5.984875], [0.000159, 2.821717, 5.984875]]}}], "superlattice": {"thicknesses_A": {"KTaO₃": 21.9, "SrHfO₃": 27.2}, "atoms_held": [1, 3, 6, 8, 11, 14, 17, 20, 23, 26, 29, 31, 34, 36, 39, 42, 45, 48, 51, 53, 56, 59, 63, 66, 70, 73, 76, 79, 82, 85, 89, 92, 95, 98, 102, 105, 108, 111, 115, 118], "structure_before_relaxing_A": {"symbols": ["O", "O", "O", "O", "O", "O", "O", "O", "O", "O", "O", "O", "O", "O", "O", "O", "O", "O", "O", "O", "O", "O", "O", "O", "O", "O", "O", "O", "O", "O", "O", "O", "O", "Ta", "Ta", "Ta", "Ta", "Ta", "Ta", "Ta", "Ta", "Ta", "Ta", "Ta", "K", "K", "K", "K", "K", "K", "K", "K", "K", "K", "K", "O", "O", "O", "O", "O", "O", "O", "O", "O", "O", "O", "O", "O", "O", "O", "O", "O", "O", "O", "O", "O", "O", "O", "O", "O", "O", "O", "O", "O", "O", "O", "O", "O", "O", "O", "O", "O", "O", "O", "Hf", "Hf", "Hf", "Hf", "Hf", "Hf", "Hf", "Hf", "Hf", "Hf", "Hf", "Hf", "Hf", "Sr", "Sr", "Sr", "Sr", "Sr", "Sr", "Sr", "Sr", "Sr", "Sr", "Sr", "Sr", "Sr"], "cell": [[5.643, 0.0, 0.0], [0.0, 5.643, 0.0], [0.0, -0.011437, 49.150856]], "positions": [[1.410542, 1.399547, 49.150334], [1.410542, 1.410984, 7.979311], [1.410542, 1.410984, 15.959144], [4.232042, 1.410516, 7.980355], [4.232042, 1.410516, 15.960188], [1.410958, 4.221047, 49.150334], [1.410958, 4.232484, 7.979311], [1.410958, 4.232484, 15.959144], [4.232458, 4.232016, 7.980355], [4.232458, 4.232016, 15.960188], [0.000791, -5.2e-05, 1.994958], [0.000791, -5.2e-05, 9.974791], [0.000791, -5.2e-05, 17.954624], [2.820709, 2.821448, 1.994958], [2.820709, 2.821448, 9.974791], [2.820709, 2.821448, 17.954624], [1.410542, 1.410984, 3.990439], [1.410542, 1.410984, 11.970272], [1.410542, 1.410984, 19.950105], [4.232042, 1.410516, 3.989395], [4.232042, 1.410516, 11.969228], [4.232042, 1.410516, 19.949061], [1.410958, 4.232484, 3.990439], [1.410958, 4.232484, 11.970272], [1.410958, 4.232484, 19.950105], [4.232458, 4.232016, 3.989395], [4.232458, 4.232016, 11.969228], [4.232458, 4.232016, 19.949061], [5.642209, 5.2e-05, 5.984875], [5.642209, 5.2e-05, 13.964708], [2.822291, 2.821552, 5.984875], [2.822291, 2.821552, 13.964708], [2.822291, 2.821552, 21.944541], [-0.0, -0.0, -0.0], [-0.0, -0.0, 7.979833], [-0.0, -0.0, 15.959666], [2.8215, 2.8215, 7.979833], [2.8215, 2.8215, 15.959666], [-0.0, -0.0, 3.989917], [-0.0, -0.0, 11.96975], [-0.0, -0.0, 19.949583], [2.8215, 2.8215, 3.989917], [2.8215, 2.8215, 11.96975], [2.8215, 2.8215, 19.949583], [2.821659, -0.000217, 1.994958], [2.821659, -0.000217, 9.974791], [2.821659, -0.000217, 17.954624], [5.642841, 2.821283, 1.994958], [5.642841, 2.821283, 9.974791], [5.642841, 2.821283, 17.954624], [2.821341, 0.000217, 5.984875], [2.821341, 0.000217, 13.964708], [0.000159, 2.821717, 5.984875], [0.000159, 2.821717, 13.964708], [0.000159, 2.821717, 21.944541], [1.07065, 1.749946, 24.0195], [1.07065, 1.746427, 32.390674], [1.07065, 1.742908, 40.761848], [3.89215, 1.069795, 24.055168], [3.89215, 1.066276, 32.426342], [3.89215, 1.062757, 40.797516], [3.89215, 1.070674, 0.017834], [1.75085, 4.571446, 24.0195], [1.75085, 4.567927, 32.390674], [1.75085, 4.564408, 40.761848], [4.57235, 3.891295, 24.055168], [4.57235, 3.887776, 32.426342], [4.57235, 3.884257, 40.797516], [4.57235, 3.892174, 0.017834], [0.028675, -0.001759, 26.130127], [0.028675, -0.005278, 34.501301], [0.028675, -0.008797, 42.872475], [2.792825, 2.819741, 26.130127], [2.792825, 2.816222, 34.501301], [2.792825, 2.812703, 42.872475], [1.75085, 1.068036, 28.240755], [1.75085, 1.064517, 36.611929], [1.75085, 1.060998, 44.983103], [4.57235, 1.748187, 28.205087], [4.57235, 1.744668, 36.576261], [4.57235, 1.741149, 44.947435], [1.07065, 3.889536, 28.240755], [1.07065, 3.886017, 36.611929], [1.07065, 3.882498, 44.983103], [3.89215, 4.569687, 28.205087], [3.89215, 4.566168, 36.576261], [3.89215, 4.562649, 44.947435], [5.614325, -0.0, 21.94454], [5.614325, -0.003519, 30.315714], [5.614325, -0.007038, 38.686888], [5.614325, -0.010557, 47.058062], [2.850175, 2.817981, 30.315714], [2.850175, 2.814462, 38.686888], [2.850175, 2.810943, 47.058062], [-0.0, -0.000879, 24.037334], [-0.0, -0.004398, 32.408508], [-0.0, -0.007917, 40.779682], [2.8215, 2.820621, 24.037334], [2.8215, 2.817102, 32.408508], [2.8215, 2.813583, 40.779682], [2.8215, 2.8215, 0.0], [-0.0, -0.002639, 28.222921], [-0.0, -0.006158, 36.594095], [-0.0, -0.009677, 44.965269], [2.8215, 2.818861, 28.222921], [2.8215, 2.815342, 36.594095], [2.8215, 2.811823, 44.965269], [2.813785, -0.001759, 26.130127], [2.813785, -0.005278, 34.501301], [2.813785, -0.008797, 42.872475], [0.007715, 2.819741, 26.130127], [0.007715, 2.816222, 34.501301], [0.007715, 2.812703, 42.872475], [2.829215, -0.0, 21.94454], [2.829215, -0.003519, 30.315714], [2.829215, -0.007038, 38.686888], [2.829215, -0.010557, 47.058062], [5.635285, 2.817981, 30.315714], [5.635285, 2.814462, 38.686888], [5.635285, 2.810943, 47.058062]]}, "structure_after_relaxing_A": {"symbols": ["O", "O", "O", "O", "O", "O", "O", "O", "O", "O", "O", "O", "O", "O", "O", "O", "O", "O", "O", "O", "O", "O", "O", "O", "O", "O", "O", "O", "O", "O", "O", "O", "O", "Ta", "Ta", "Ta", "Ta", "Ta", "Ta", "Ta", "Ta", "Ta", "Ta", "Ta", "K", "K", "K", "K", "K", "K", "K", "K", "K", "K", "K", "O", "O", "O", "O", "O", "O", "O", "O", "O", "O", "O", "O", "O", "O", "O", "O", "O", "O", "O", "O", "O", "O", "O", "O", "O", "O", "O", "O", "O", "O", "O", "O", "O", "O", "O", "O", "O", "O", "O", "Hf", "Hf", "Hf", "Hf", "Hf", "Hf", "Hf", "Hf", "Hf", "Hf", "Hf", "Hf", "Hf", "Sr", "Sr", "Sr", "Sr", "Sr", "Sr", "Sr", "Sr", "Sr", "Sr", "Sr", "Sr", "Sr"], "cell": [[5.643, 0.0, 0.0], [0.0, 5.643, 0.0], [0.0, -0.011437, 49.150856]], "positions": [[1.231403, 1.505537, 48.979374], [1.410542, 1.410984, 7.979311], [1.409816, 1.411443, 15.959365], [4.232042, 1.410516, 7.980355], [4.232165, 1.41098, 15.959988], [1.515925, 4.392301, 48.971244], [1.410958, 4.232484, 7.979311], [1.41031, 4.232141, 15.95837], [4.232458, 4.232016, 7.980355], [4.232629, 4.231646, 15.960402], [0.00862, -0.006304, 1.955574], [0.000791, -5.2e-05, 9.974791], [0.000903, -0.000449, 17.952281], [2.812355, 2.819485, 2.0332], [2.820709, 2.821448, 9.974791], [2.819337, 2.822121, 17.95231], [1.408641, 1.401737, 3.991331], [1.410542, 1.410984, 11.970272], [1.442364, 1.378368, 19.977752], [4.23906, 1.406999, 3.985525], [4.232042, 1.410516, 11.969228], [4.225332, 1.405403, 19.961683], [1.403271, 4.231945, 3.99303], [1.410958, 4.232484, 11.970272], [1.415693, 4.238815, 19.968213], [4.233628, 4.237562, 3.986976], [4.232458, 4.232016, 11.969228], [4.198162, 4.265581, 19.973796], [5.641178, -0.000511, 5.980549], [5.642209, 5.2e-05, 13.964708], [2.822909, 2.819954, 5.994456], [2.822291, 2.821552, 13.964708], [2.824861, 2.819713, 21.906655], [-0.004533, -0.002428, -0.024673], [0.0, 0.0, 7.979833], [-2.7e-05, 0.000175, 15.95738], [2.8215, 2.8215, 7.979833], [2.821382, 2.821749, 15.957254], [-0.003748, -0.002109, 3.997524], [0.0, 0.0, 11.96975], [0.000963, 0.001159, 19.960554], [2.816136, 2.81956, 3.978317], [2.8215, 2.8215, 11.96975], [2.823228, 2.822681, 19.960484], [2.819029, -0.00298, 1.99634], [2.821659, -0.000217, 9.974791], [2.821536, -6.9e-05, 17.933527], [5.638252, 2.82006, 1.996412], [5.642841, 2.821283, 9.974791], [5.643066, 2.821612, 17.949389], [2.820662, -0.000982, 5.98622], [2.821341, 0.000217, 13.964708], [-0.001267, 2.82034, 5.986231], [0.000159, 2.821717, 13.964708], [-0.001058, 2.82519, 22.005265], [1.131002, 1.688551, 24.147715], [1.07065, 1.746427, 32.390674], [1.070944, 1.742286, 40.762646], [3.908974, 1.088694, 24.001999], [3.89215, 1.066276, 32.426342], [3.893954, 1.064376, 40.799829], [4.114977, 1.227256, -0.14372], [1.731797, 4.554507, 23.987192], [1.75085, 4.567927, 32.390674], [1.750907, 4.565255, 40.760049], [4.506244, 3.956306, 24.163424], [4.57235, 3.887776, 32.426342], [4.571891, 3.885284, 40.797156], [4.407912, 4.115744, -0.15144], [0.016421, -0.004469, 26.139853], [0.028675, -0.005278, 34.501301], [0.030373, -0.014424, 42.873497], [2.804473, 2.820553, 26.139866], [2.792825, 2.816222, 34.501301], [2.787534, 2.816572, 42.867334], [1.750281, 1.06967, 28.238165], [1.75085, 1.064517, 36.611929], [1.750592, 1.056106, 44.976834], [4.572773, 1.749938, 28.219161], [4.57235, 1.744668, 36.576261], [4.573857, 1.740342, 44.940609], [1.071869, 3.89204, 28.24655], [1.07065, 3.886017, 36.611929], [1.06619, 3.880562, 44.984828], [3.890476, 4.572481, 28.213137], [3.89215, 4.566168, 36.576261], [3.890618, 4.563903, 44.948215], [5.634713, 0.001094, 21.906659], [5.61717, -0.003558, 30.319662], [5.614325, -0.007038, 38.686888], [5.614578, -0.008196, 47.06485], [2.847165, 2.817382, 30.319655], [2.850175, 2.814462, 38.686888], [2.847669, 2.799626, 47.031939], [0.00052, 0.000886, 24.066395], [0.0, -0.004398, 32.408508], [0.000196, -0.008056, 40.776767], [2.820301, 2.822321, 24.066382], [2.8215, 2.817102, 32.408508], [2.820842, 2.814378, 40.776141], [2.818274, 2.819165, -0.033878], [-0.001078, -0.00173, 28.228581], [0.0, -0.006158, 36.594095], [-0.000795, -0.010039, 44.959678], [2.822059, 2.819886, 28.228583], [2.8215, 2.815342, 36.594095], [2.819593, 2.811332, 44.957512], [2.818602, -0.000206, 26.107749], [2.813785, -0.005278, 34.501301], [2.815259, -0.009515, 42.868083], [0.00418, 2.822993, 26.14712], [0.007715, 2.816222, 34.501301], [0.00598, 2.812398, 42.867905], [2.822262, 0.003415, 21.992233], [2.826385, -0.001428, 30.313345], [2.829215, -0.007038, 38.686888], [2.821916, -0.008974, 47.056338], [5.637725, 2.819975, 30.317935], [5.635285, 2.814462, 38.686888], [5.633769, 2.811709, 47.056544]]}}, "run_times": ["r²SCAN relaxation of a strained layer in the DFT code, 4 runs (20 atoms): 20 to 87 s each on 16 vCPUs (AMD EPYC, Intel Xeon).", "r²SCAN bands and permittivity of a strained layer in the DFT code, 2 runs (20 atoms): 50 to 143 s each on 16 vCPUs (AMD EPYC).", "r²SCAN, HSE06, dielectric-dependent hybrid and spin–orbit levels of a strained layer in the DFT code, 2 runs (20 atoms): 105 to 274 s each on 16 vCPUs (AMD EPYC).", "r²SCAN relaxation of the superlattice (120 atoms): 401 s on 16 vCPUs (Intel Xeon)."]}